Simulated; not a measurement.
{"formula": "ZrTa5", "space_group": "Cmmm", "property": "optical response and colour of a metal", "method": {"name": "r²SCAN", "program": "dft", "known_error": "In our tests on 21 metals, its reflectance near 633 nm missed the measured one by 4 percentage points in the median, but by 19 to 28 in copper, TiN and AuAl₂, and in an earlier test by 38 in VN."}, "notes": ["The spectrum is that of independent particles, without local fields or spin–orbit coupling. The free electrons' damping isn't calculated, but taken as 0.1 eV. The transitions between bands are smeared by 0.1 eV, and their lifetimes, which would smooth peaks and dips, are left out.", "A reflectance is a flat surface's at normal incidence, and the colour is that of its mirror reflection in daylight. They and ε are means over polarisations. The film is free-standing and has that mean ε, and the sunlight is AM1.5G. The sphere is far smaller than the wavelength, and a value for a range is a mean over photon energy. The dip is the lowest clear local minimum from 390 to 750 nm, and its place is only rough.", "The lowest plasmon is taken as the first energy at which ε₁ rises through zero with an ε₂ under 2, or under 5 if that zero is sharp. The strongest peak of energy loss can lie far higher. Over 8 eV ε₁ often grazes zero, so the plasmon can be many eV wide, and another zero could have counted. Its energy hasn't been tested against measurement."], "values": {"unscreened_plasma_energy_of_free_electrons_eV": 6.75, "least_unscreened_plasma_energy_over_polarisations_eV": 6.13, "polarisation_of_plasmon_and_onset": "along a", "lowest_plasmon_eV": 20.68, "interband_onset_eV": null, "reflectance_percent": {"450 nm": 40, "550 nm": 37, "633 nm": 63, "650 nm": 68}, "permittivity_at_633_nm": {"ε1": -6.7, "ε2": 6.8}, "dip_in_reflectance": {"wavelength_nm": 520, "reflectance_percent": 35}, "interband_ε2": {"0.5 eV": 95, "0.75 eV": 29, "1 eV": 16, "1.25 eV": 12, "1.5 eV": 9.2, "2 eV": 6.2, "3 eV": 13, "5 eV": 16}, "plasmonic_quality_−ε1/ε2_at_633_nm": 0.99, "colour_CIELAB": {"L*": 71, "a*": 17, "b*": 3, "C*": 18}, "sunlight_absorbed_by_an_opaque_piece_percent": 31, "daylight_through_a_10_nm_film_percent": 48, "width_of_hyperbolic_range_eV": 0.0, "absorption_of_a_small_sphere_in_water_um2_per_um3": {"400 to 700 nm": 21, "700 to 1350 nm": 3.0}, "mean_interband_ε2_from_800_to_2500_nm": 24}, "structure": {"cell": {"a": 3.333, "b": 14.181, "c": 4.759}, "sites": [["Zr", "2a", 0, 0, 0], ["Ta", "2c", 0.5, 0, 0.5], ["Ta", "4i", 0, 0.3276, 0], ["Ta", "4j", 0, 0.168, 0.5]], "relaxed_in": "r²SCAN", "starting_structure": "a calculated one from the Alexandria database"}, "ground_state": {"method": "r²SCAN", "program": "dft", "energy_above_hull_meV_per_atom": 107, "magnetic_order": "none"}, "notes_on_the_results": {"notes": ["The free electrons' plasma energy is 6.75 eV (7.7 along a, 6.1 along b and 6.3 along c). The plasmon is given for light polarised along a, where the crystal conducts best. That polarisation's ε₁ first rises through zero at 2.26 eV, but with an ε₂ of 7.9 that is too damped to count as a plasmon. The lowest zero that is sharp, or has little loss, is the plasmon at 20.68 eV.", "Up to 8 eV, the mean ε₂ of the transitions between bands has local peaks of 15 at 3.4 eV and 20 at 5.4 eV. For light polarised along a, the ε₂ of the transitions between bands is already over 1 at 0.3 eV, the lowest energy that is looked at, so no onset is given. A clear window, in which it stays under 1 just above the plasmon, is looked for only where the plasmon lies under 5 eV.", "At 633 nm, depending on the polarisation, it reflects 61% along a, 64% along b and 64% along c, a contrast of 3 points.", "Between 0.5 and 5 eV, a small sphere of it in water absorbs with its most prominent peak at 2.09 eV, where its cross-section for each volume is 33 μm² per μm³ and ε is −3.4 + 6.6i. The sphere's plasmon needs ε₁ near −3.5 and a small ε₂."]}, "run_times": {"this_property": ["r²SCAN single point with independent-particle optics (6 atoms, 560 k-points, 280-point k-mesh for the optics, 106 bands, k·p interpolation between the k-points): 1.7 min on 4 vCPUs (Intel Xeon)."]}}